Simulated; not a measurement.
{"material": "amorphous Si₅₀K₃₀P₁₂Na₈ oxide", "nominal_atomic_percent": {"K": 12.05, "Na": 3.21, "O": 59.84, "P": 4.82, "Si": 20.08}, "how_its_cells_were_made": "The learned potential PET-MAD-S 1.6 cooled 6 melts of about 100 atoms (starting temperature 3900 to 4500 K) at 85 to 98 K/ps, with its pressure corrected to DFT's, to 45% of their starting temperature, and then to 300 K in a few ps. VASP, in r²SCAN+rVV10 without spin, then relaxed each glass's atoms and volume at 0 K. Springs kept the hot anions from pairing. So fast a quench leaves more disorder than a real glass has, and the composition may really crystallise or unmix.", "cell": "Number 2 of 6. One cell's values scatter about the glass's.", "atoms_in_the_cell": {"K": 12, "Na": 3, "O": 60, "P": 5, "Si": 20}, "structure": {"method": "A learned potential's quench, last relaxed in r²SCAN+rVV10 by our DFT code.", "cubic_cell_side_angstrom": 11.668, "positions_angstrom": {"K": [[6.38, 8.1, 6.82], [7.8, 11.23, 5.01], [7.32, 9.23, 0.27], [6.49, 11.47, 9.03], [0.12, 9.16, 10.84], [10.42, 5.94, 4.98], [7.48, 3.99, 3.36], [1.85, 6.59, 2.81], [9.52, 1.22, 11.09], [1.38, 9.83, 5.23], [11.28, 2.45, 3.81], [1.61, 11.29, 2.18]], "Na": [[7.75, 7.57, 4.24], [4.11, 0.45, 4.05], [5.29, 3.49, 5.99]], "O": [[2.42, 8.45, 0.93], [0.96, 2.25, 1.63], [4.03, 10.02, 11.37], [5.02, 2.89, 1.44], [6.14, 9.26, 4.04], [0.51, 4.25, 8.55], [1.04, 4.96, 4.8], [2.58, 5.65, 6.97], [4.78, 2.58, 3.99], [2.53, 0.65, 7.05], [1.81, 2.06, 9.24], [10.9, 1.9, 8.73], [1.73, 6.52, 9.19], [8.71, 11.2, 1.27], [6.3, 6.36, 10.05], [5.99, 8.94, 9.48], [5.06, 5.06, 2.81], [8.9, 7.39, 6.46], [10.97, 6.49, 7.96], [3.72, 5.03, 4.88], [10.11, 4.82, 0.91], [3.56, 0.07, 9.41], [10.31, 8.92, 8.2], [4.23, 7.13, 8.59], [7.75, 2.01, 9.4], [8.68, 6.18, 2.71], [4.23, 2.27, 8.15], [1.06, 4.69, 0.93], [6.16, 3.97, 8.38], [9.43, 10.7, 9.7], [8.68, 7.12, 9.15], [1.61, 11.22, 11.22], [9.18, 9.29, 2.94], [11.61, 8.15, 3.65], [8.34, 6.56, 0.02], [11.52, 3.21, 10.83], [8.57, 3.72, 7.46], [6.21, 5.99, 5.05], [1.94, 0.95, 4.47], [3.95, 0.82, 0.21], [2.44, 3.11, 6.13], [5.06, 2.86, 10.53], [3.53, 9.98, 3.67], [9.35, 3.52, 5.11], [2.78, 3.16, 0.09], [4.21, 7.4, 3.82], [2.78, 3.8, 2.48], [10.0, 0.04, 3.42], [8.26, 4.61, 9.88], [10.45, 7.49, 1.27], [3.68, 4.65, 9.16], [4.36, 7.6, 11.21], [11.36, 5.81, 10.52], [10.99, 10.05, 1.72], [4.87, 8.77, 1.68], [10.72, 11.21, 7.55], [0.24, 1.64, 6.34], [8.33, 10.33, 7.42], [7.19, 2.36, 5.78], [9.33, 1.49, 6.6]], "P": [[8.56, 2.82, 6.16], [1.85, 3.38, 1.32], [3.83, 8.7, 0.52], [9.57, 10.31, 8.26], [9.65, 10.74, 2.33]], "Si": [[4.79, 3.49, 9.07], [4.71, 8.95, 3.42], [4.25, 2.39, 0.14], [11.38, 4.63, 11.62], [7.9, 6.15, 10.17], [3.09, 5.99, 8.45], [2.32, 4.69, 5.65], [1.83, 1.61, 5.88], [3.13, 11.36, 10.97], [4.89, 5.96, 4.2], [7.69, 3.46, 8.85], [0.4, 2.84, 9.33], [0.29, 5.8, 9.0], [10.74, 1.15, 7.31], [10.66, 8.56, 2.5], [9.33, 6.25, 1.29], [9.61, 7.44, 7.84], [4.43, 3.55, 2.82], [3.0, 1.25, 8.47], [5.26, 7.61, 9.8]]}}, "density": {"method": "The volume that VASP's r²SCAN+rVV10 gave after the learned potential's quench.", "known_error": "It was 4% from the measured density (root mean square) in 45 oxide glasses and dense films.", "g_per_cm3": 2.32}, "thermal_conductivity": {"method": "Calculated by the harmonic theory of Allen and Feldman, in r²SCAN+rVV10 without spin, by our plane-wave PAW DFT code. That relaxed the cell's atoms again at its volume, to 0.003 eV/Å, and found its force constants by perturbation theory, at 500 eV and Γ. They were interpolated to 4×4×4 wavevectors, with the long-ranged forces of the Born charges. A mode's diffusivity sums its couplings to the others by the heat flux, and we gave that sum's delta function a Gaussian's standard deviation of 1.3 meV, which is four spacings of the lower half of the modes. The modes have Bose–Einstein statistics, and the structure is frozen at every temperature. Anharmonicity, the long free paths of sound waves, any electrons' heat and a film's interfaces are left out.", "known_error": "It usually reads low, and it failed its check on films. For about 55 bulk oxide glasses at room temperature, it gave a median 0.8 of the measured value, and 0.65 to 1.1 for eight in ten. About a quarter of those were measured as diffusivities, which we multiplied by our own heat capacities. For 19 oxide and nitride films the median was 0.8 too, but that range was 0.5 to 1.6, and it predicted the changes between one laboratory's films no better than assuming none. In–Zn and In–Ga–Zn oxides read 0.45 to 0.75, and no oxide of Hf or Zr could be checked. Other temperatures are nearly unchecked, and the cold values can be much lower still, as Si₃N₄'s was at 100 K.", "at_300_k_w_per_m_k": 0.568, "along_x_y_and_z_at_300_k_w_per_m_k": [0.571, 0.636, 0.498], "by_temperature_w_per_m_k": {"100 K": 0.343, "150 K": 0.433, "200 K": 0.493, "250 K": 0.536, "300 K": 0.568, "400 K": 0.615, "500 K": 0.646, "600 K": 0.666}}, "dielectric_response": {"method": "Perturbation theory in r²SCAN+rVV10 by our DFT code, on a shifted 2×2×2 mesh, with the ions' part from the harmonic modes at Γ. One soft mode can dominate that part in a cell.", "known_error": "These weren't themselves checked against measurements. In 356 oxide cells both constants were a median 2% above those of a method in VASP, whose static constant erred by about 25% against measured oxides. That one was 1.6 to 1.8 times too high for five of nine films with much La or Zr, and only 0.4 to 0.6 of the four highest measured constants, those of Nb₂O₅, SrTa₂O₆, LaLuO₃ and a bismuth borate.", "electronic_dielectric_constant": 2.18, "static_dielectric_constant": 6.86, "mean_born_charges_e": {"K": 1.17, "Na": 1.06, "O": -1.56, "P": 3.17, "Si": 3.04}}, "run_times": ["r²SCAN+rVV10 relaxation, perturbation theory with a field and Allen–Feldman sums in our DFT code (100 atoms): 708 s on 16 vCPUs (AMD EPYC)."]}